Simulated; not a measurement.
{"formula": "Na5CoO2S", "space_group": "P4/mmm", "property": "altermagnetism and spin splitting", "method": {"name": "r²SCAN", "program": "dft", "known_error": "Its classing of a given order agreed with a second analysis for all 137 antiferromagnets in our tests, so it is as sure as the calculated order and structure."}, "notes": ["In the calculated order, spins are opposed in all of the Co–Co pairs at 4.55 Å and in none at 6.44 Å. The real crystal's pattern can be another.", "The remaining notes are on the crystal's structure and ground state.", "r²SCAN can choose the wrong magnetic order, or give one to a crystal that really has none."], "caution": "The crystal's structure or ground state is in some doubt; see the notes after the results.", "values": {"is_altermagnet": false, "largest_spin_moment_within_a_sphere_μB": 1.7}, "structure": {"cell": {"a": 4.552, "c": 8.019}, "sites": [["Na", "1a", 0, 0, 0], ["Na", "4i", 0, 0.5, 0.2451], ["Co", "1b", 0, 0, 0.5], ["O", "2g", 0, 0, 0.2808], ["S", "1c", 0.5, 0.5, 0]], "relaxed_in": "r²SCAN", "starting_structure": "a measured one from the Crystallography Open Database"}, "ground_state": {"method": "r²SCAN", "program": "dft", "energy_above_hull_meV_per_atom": 0, "magnetic_order": "antiferromagnetic"}, "notes_on_the_results": {"notes": ["It isn't an altermagnet, since a translation takes one spin's atoms to the other's, which makes the two spins' bands the same at every k-point.", "The remaining notes are on the crystal's structure and ground state.", "In its magnetic order, a distortion shifts atoms by up to 0.02 Å, which is averaged out in the structure that is given.", "Without a U, the gap in r²SCAN of a compound with moments on an open d shell can be several times too narrow."]}}